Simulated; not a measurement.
{"formula": "Sr2ErMoO6", "space_group": "P2_1/c", "property": "orbital make-up of the electronic states", "method": {"name": "r²SCAN+U (U = 2.7 eV on Mo), with Löwdin's projections of the states", "program": "our DFT code", "known_error": "In our tests on eleven compounds of Cr to Ni, VASP's U, which acts on other orbitals than our DFT code's, gave the d states 1 to 9 points more of the valence edge, in one made the lowest empty state another band's, and moved the d states' centre up by up to 0.4 eV and the anion's p down by up to 0.6 in the five where those were compared, while another choice of orbitals often changes a share by 10 to 60% of itself."}, "notes": ["Our DFT code projects the states on free atoms' orbitals, made orthogonal by Löwdin's method, and our own script averages over energy, so counts and shares are approximate.", "A shell's centre is the mean energy of the middle 80% of its filled states, over all its element's atoms, and its marks are the means around their 10% and 90% points. Its count includes its share of the bonds, so a formally empty shell has one too.", "What a shell has below the lowest energy that is counted, as in the 2s bands of N, O and F, is left out, so its count can be short.", "Energies are from the valence-band top, and states are counted down to −12 eV. A shell may have gaps between its marks, so its centre is a mean and needn't be a level. Weight in a distant band can pull a mark far out, and the centre too.", "The U lowers the filled states of the shell that it acts on and raises the empty ones, so these figures depend on its size.", "The shares of the highest filled and the lowest empty state are means over any states that are degenerate with them. Those within 0.3 eV can differ, since a flatter band nearby can outweigh that state.", "The rest of the states lies in shells that aren't named, such as most elements' outer s, or in no orbital, as between the atoms. Most metals' empty p shells aren't projected on, so their neighbours' counts and shares take in part of that weight.", "The empty d shell of Sr is projected on for the shares, and not for the counts.", "The d shells of Sr and Er are wide enough to take in part of the neighbours' states, so their weight in the filled states can be too high.", "The remaining notes are on the crystal's structure and ground state.", "Er is calculated as trivalent, with its 4f electrons held in the core, so their moment and levels are left out. Its PAW file is pslibrary's, regenerated with an added f projector that was set by agreement with VASP.", "The gap in r²SCAN+U may be too narrow, but a U on Mo or W can also open a gap in a crystal that is really a metal.", "r²SCAN+U can choose the wrong magnetic order, or give one to a crystal that really has none.", "A U can give moments to a compound with one d electron that really has none, as it does the metal SrVO₃, and VO₂, whose ions really pair."], "caution": "The crystal's structure or ground state is in some doubt; see the notes after the results.", "structure": {"cell": {"a": 5.75, "b": 5.797, "c": 10.004, "beta": 124.53}, "sites": [["Sr", "4e", 0.2561, 0.0351, 0.7522], ["Er", "2a", 0, 0, 0], ["Mo", "2d", 0.5, 0, 0.5], ["O", "4e", 0.1916, 0.018, 0.2622], ["O", "4e", 0.2623, 0.6907, 0.0329], ["O", "4e", 0.3426, 0.2191, 0.0389]], "relaxed_in": "r²SCAN+U (U = 2.7 eV on Mo)", "starting_structure": "a calculated one from the Materials Project"}, "values": {"filled_shells": {"Er 5d": {"electrons_per_atom": 1.3, "centre_eV": -4.08, "lower_mark_eV": -5.8, "upper_mark_eV": -2.4}, "Mo 4d": {"electrons_per_atom": 3.5, "centre_eV": -4.99, "lower_mark_eV": -6.1, "upper_mark_eV": -1.0}, "O 2p": {"electrons_per_atom": 5.0, "centre_eV": -3.52, "lower_mark_eV": -5.5, "upper_mark_eV": -2.1}}, "shares_within_0.3_eV_of_the_valence_band_top_percent": {"Mo 4d": 47, "O 2p": 43, "Sr 4d": 3, "Er 5d": 3, "the rest": 4}, "shares_within_0.3_eV_of_the_conduction_band_bottom_percent": {"Mo 4d": 67, "O 2p": 16, "Er 5d": 11, "Sr 4d": 3, "the rest": 3}, "shares_of_the_highest_filled_state_percent": {"O 2p": 47, "Mo 4d": 46, "Sr 4d": 3, "the rest": 5}, "shares_of_the_lowest_empty_state_percent": {"Mo 4d": 71, "Er 5d": 13, "O 2p": 10, "Sr 4d": 4, "the rest": 2}, "other_spins_edge_below_the_valence_band_top_eV": 1.85, "other_spins_edge_above_the_conduction_band_bottom_eV": 0.54, "top_and_bottom_have_opposite_spins": false}, "ground_state": {"method": "r²SCAN+U", "program": "our DFT code", "energy_above_hull_meV_per_atom": 0, "magnetic_order_without_4f_moments": "ferromagnetic"}, "notes_on_the_results": {"notes": ["The remaining notes are on the crystal's structure and ground state.", "The electrons with a U may settle in several states, and this is the lowest that a search found in this cell."]}, "run_times": {"this_property": ["Our DFT code, r²SCAN+U single point with density of states, 2 runs (20 atoms, 100 k-points, 700-point k-mesh for the density of states, spin-polarised): 99 s to 1.8 min each on 16 vCPUs (AMD EPYC).", "Of these, the runs added for the analysis of the shells (methods run: r²SCAN+U) used 26 vCPU-minutes.", "Of these, the runs added for the analysis of the band edges (methods run: r²SCAN+U) used 29 vCPU-minutes.", "A calculation may also rest on runs that weren't added for it."]}}